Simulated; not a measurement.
{"formula": "Cr3Ge", "space_group": "Pm-3n", "property": "orbital make-up of the electronic states", "method": {"name": "r²SCAN, with Löwdin's projections of the states", "program": "our DFT code", "known_error": "In our tests on 61 crystals, our DFT code and VASP agreed within 0.05 eV on a centre and 1 point on a share nine times in ten, but another choice of orbitals often changes a share by 10 to 60% of itself, and typically moves a centre by 0.1 eV, or by 0.3 for an early metal's d and 0.7 for a metal's p."}, "notes": ["Our DFT code projects the states on free atoms' orbitals, made orthogonal by Löwdin's method, and our own script averages over energy, so counts and shares are approximate.", "A shell's centre is the mean energy of the middle 80% of its filled states, over all its element's atoms, and its marks are the means around their 10% and 90% points. Its count includes its share of the bonds, so a formally empty shell has one too.", "Energies are from the Fermi level, and states are counted down to −17 eV. A shell may have gaps between its marks, so its centre is a mean and needn't be a level. Weight in a distant band can pull a mark far out, and the centre too.", "Densities of states are of both spins, and are converged to about 5%, except beside narrow peaks and in dips. Those at the Fermi level are averaged over about 0.1 eV, so beside a steep edge they take in its tail.", "The rest of the states lies in shells that aren't named, such as most elements' outer s, or in no orbital, as between the atoms. Most metals' empty p shells aren't projected on, so their neighbours' counts and shares take in part of that weight.", "The remaining notes are on the crystal's structure and ground state.", "r²SCAN puts the magnetic metals Cr, Fe and Co too low in energy beside many of their compounds, so one that has been made can seem unstable, most of all where that element is among its competing phases.", "r²SCAN can give a metal moments that are too large, or that the real one lacks, and can choose the wrong order."], "caution": "The crystal's structure or ground state is in some doubt; see the notes after the results.", "values": {"filled_shells": {"Cr 3d": {"electrons_per_atom": 5.2, "centre_eV": -2.46, "lower_mark_eV": -4.7, "upper_mark_eV": -0.7}, "Ge 4s": {"electrons_per_atom": 1.3, "centre_eV": -10.28, "lower_mark_eV": -11.2, "upper_mark_eV": -6.6}, "Ge 4p": {"electrons_per_atom": 3.2, "centre_eV": -4.39, "lower_mark_eV": -6.2, "upper_mark_eV": -1.8}}, "states_at_the_fermi_level_per_eV_per_atom": 0.61, "mean_states_per_eV_per_atom_in_ranges_from_the_fermi_level": {"−1.5 to 0 eV": 0.69, "−0.3 to 0 eV": 0.47, "0 to 0.3 eV": 0.74, "0 to 1.5 eV": 0.98}, "shares_at_the_fermi_level_percent": {"Cr 3d": 87, "Ge 4p": 5, "Ge 4s": 1, "the rest": 6}, "states_at_the_fermi_level_per_eV_per_atom_of_its_element": {"Cr 3d": 0.71, "Ge 4s": 0.026, "Ge 4p": 0.13}}, "structure": {"cell": {"a": 4.676}, "sites": [["Cr", "6c", 0.25, 0, 0.5], ["Ge", "2a", 0, 0, 0]], "relaxed_in": "r²SCAN", "starting_structure": "a calculated one from the Materials Project"}, "ground_state": {"method": "r²SCAN", "program": "our DFT code", "energy_above_hull_meV_per_atom": 37, "magnetic_order": "antiferromagnetic"}, "notes_on_the_results": {"notes": ["Within 1.5 eV of the Fermi level the density of states, per eV and atom and averaged over about 0.1 eV, is highest (1.36) at the upper end of that range. Within 1.5 eV of the Fermi level it is lowest (0.27) at −0.55 eV.", "The remaining notes are on the crystal's structure and ground state.", "In its magnetic order, a distortion strains the crystal by up to 0.8% and shifts atoms by up to 0.01 Å, which is averaged out in the structure that is given."]}, "run_times": {"this_property": ["Our DFT code, r²SCAN single point with density of states (8 atoms, 8×8×8 k-mesh, 14×14×14 k-mesh for the density of states, spin-polarised): 37 s on 16 vCPUs (AMD EPYC)."]}}